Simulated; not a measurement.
{"formula": "Zr3Au", "space_group": "Pm-3n", "property": "relaxed structure and ground state", "method": {"name": "r²SCANh", "program": "dft", "in_general": "The crystal is relaxed with density functional theory in a plane-wave PAW code, using r²SCANh, a hybrid of r²SCAN with a tenth of exact exchange, with spin. DFT starts from a learned potential's guess (PET-MAD or PET-OMat) where that lies near the starting structure, and from the starting structure too where the guess goes far. A few collinear magnetic orders are tried wherever a moment survives, and the relaxation keeps the starting symmetry unless such an order lowers it. All this is at 0 K, for perfectly ordered crystals, without zero-point energy, spin–orbit coupling, a Hubbard U or long-range dispersion forces. Here r²SCAN relaxes each crystal first and searches its magnetic orders. r²SCANh then relaxes it again on a coarser k-mesh, and its energy is corrected to the usual mesh by the change that r²SCAN shows between the two. That leaves an error of about 2 meV per atom in an insulator, and up to 20 in a metal. Where both functionals give a crystal no moments and a gap of over 0.15 eV, and r²SCAN shows that the coarser mesh displaces its structure, that is corrected in the same way."}, "notes": ["r²SCANh began from r²SCAN's result, and ran on a coarser k-mesh. Its energy is corrected to the usual mesh by the change that r²SCAN shows between the two, which in a metal leaves it uncertain by 5 to 20 meV per atom."], "values": {"volume_Å3_per_atom": 20.86, "density_g_per_cm3": 9.37, "formation_energy_eV_per_atom": -0.369, "band_gap_eV": 0.0, "magnetic_order": "none"}, "structure": {"cell": {"a": 5.506}, "sites": [["Zr", "6c", 0.25, 0, 0.5], ["Au", "2a", 0, 0, 0]], "relaxed_in": "r²SCANh", "starting_structure": "a measured one from the Crystallography Open Database", "before_relaxation": {"space_group": "Pm-3n", "cell": {"a": 5.486}, "sites": [["Zr", "6c", 0.25, 0, 0.5], ["Au", "2a", 0, 0, 0]]}}, "measured": ["Measured at an unlisted temperature: a = 5.486 Å (Zeitschrift für Metallkunde 53, 433, 1962; COD 1510331). The relaxed volume is 1.1% larger."], "notes_on_the_results": {"notes": ["Relaxed Zr₃Au: space group Pm-3n, 8 atoms in the primitive cell, 20.86 Å³ per atom, 9.37 g/cm³", "Neighbours: Zr has 10 Zr (2 at 2.75 and 8 at 3.37 Å) and 4 Au at 3.08 Å. Au has 12 Zr at 3.08 Å [icosahedron].", "Formation energy: −0.369 eV per atom, from ω-Zr (space group P6/mmm; r²SCANh puts this form 13 meV per atom lower than hcp Zr) and fcc Au (space group Fm-3m).", "Magnetism: no moments. No lower state with moments came from a search in r²SCAN.", "r²SCAN had relaxed the crystal to 20.89 Å³ per atom.", "Band gap (r²SCANh): none, so it is a metal."]}, "run_times": {"this_calculation": ["r²SCAN single point, 18 runs: from 4 s (8 atoms, 5×5×5 k-mesh) to 95 s (16 atoms, 128 k-points, spin-polarised, light settings) on 4 vCPUs, summing to 9.5 min.", "r²SCAN relaxation (8 atoms, 256 k-points, 4 steps): 13 s on 4 vCPUs (Intel Xeon Platinum 8259CL).", "r²SCANh relaxation (8 atoms, 5×5×5 k-mesh, 4 steps): 3.2 min on 16 vCPUs (AMD EPYC).", "Together these used 90 vCPU-minutes."]}}